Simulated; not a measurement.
{"fragment": "Ru(tmm)(CO)", "formula": "RuC5H6O", "abbreviations": {"tmm": "trimethylenemethane, C4H6"}, "face": "CsCl-type RuSi(110)", "about": "Part of a network of reactions for the thermal atomic layer deposition of RuSi on itself. The slab was cut from the crystal at rev-vdW-DF2's lattice (a = 2.931 Å), and is 6.3 Å thick, with its lowest 50% of atoms held and Ru and Si outermost. In rev-vdW-DF2 it had the lowest surface energy of 8 endings of 5 low-index faces that aren't polar, each in its smallest cell, at chemical potentials midway between those of the film's equilibria with its two neighbouring solids. In rev-vdW-DF2's tests of this slab with Cl, CO and an adatom, a finer k-mesh than the energies' moved an energy of adsorption by up to 0.03 eV (1.5%), a wider cell (where the site was the same) by 0.02 eV (1.1%), and more held layers by 0.04 eV (2.2%), where the percentages are of those energies' mean size. The film is taken to be this form of the crystal, though it may grow in another, or be amorphous.", "method": "Plane-wave PAW DFT. rev-vdW-DF2 made the structures and vibrations, from starts that learned potentials proposed, and r²SCAN+rVV10, optB88-vdW and RPBE are single points on those structures. optB88-vdW is close kin to rev-vdW-DF2, so their agreement shows little, and RPBE has no dispersion, so it binds large fragments too weakly. A star marks what is adsorbed. Each fragment is alone in its cell on a clean face, where a film that grows is crowded and rough. Energies are electronic, with no zero-point energy unless they say so. The slab is Ru32Si32, with its lowest 32 atoms held, in a cell of 0.97 nm² by 22.5 Å, with a dipole correction. Its k-mesh is 2×2 shifted for structures and 3×3 for energies, which are extrapolated from a Gaussian smearing of 0.2 eV. Each energy had a search for lower electronic states. rev-vdW-DF2's also tested for a magnet, and the other methods have spin only where it found one. Free molecules and solids were relaxed in rev-vdW-DF2 too, in cells and meshes of their own, and each method has one cutoff for them and the slab. Atoms count as bonded within 1.22 times the sum of their covalent radii plus 0.1 Å, and hollows of different stacking aren't told apart. Wavenumbers are with the slab held still, so by the reduced mass the stretch of a bond to one of its atoms is too low, by up to about half where that atom is much the lighter.", "search": "The learned potential PET-MAD relaxed 112 starts, which were made by docking it at random sites. It then tried 96 changes to the lowest. Another learned potential relaxed 144 more starts. DFT relaxed 2 of the proposed structures.", "known_errors": ["Against 9 binding energies of H, O and small molecules on Ru, Rh and Ir, derived from measurements, the mean absolute error was 0.33 eV (29% of the mean size) in rev-vdW-DF2, 0.49 (43%) in r²SCAN+rVV10, 0.33 (29%) in optB88-vdW and 0.29 (25%) in RPBE. In rev-vdW-DF2, all of them were too strong. RPBE's error is mostly that of NH₃ and two alkanes, which it binds too weakly or not at all. In rev-vdW-DF2, 7 differences between them of over 0.2 eV (0.61 on average) were 25% off, and 100% had the right sign. So rev-vdW-DF2 missed our pass mark (0.2 eV and 25%, with differences under 50% off and 85% right in sign). Trends between faces are barely tested. No measured case had a halogen, a precursor or a large ligand, or was on Mo or a compound.", "In all 26 whole reactions that were checked against tabulated enthalpies (of metal halides, carbonyls and RuO₄), all four methods put the way from the gaseous precursor to the film too far uphill, by a mean 1.6 to 1.9 eV a molecule (47% to 57% of the mean size). Their spread doesn't show this error, and how it's shared among the steps is unknown.", "A random 75 early fragments were searched again, about three times as hard and from another seed. In rev-vdW-DF2 that found a state over 0.1 eV lower (3% of a mean formation energy) in 6 of them, by at most 0.8 eV. The larger ones among them had had about 50 to 65 starts on PET-MAD, where later ones have 112."], "formation_energy_eV": {"reaction": "Ru(solid) + 5 CH4(g) + H2O(g) → Ru(tmm)(CO)* + 8 H2(g)", "rev-vdW-DF2": 5.13, "r²SCAN+rVV10": 5.64, "optB88-vdW": 5.05, "RPBE": 6.86, "range": "1.81 eV, 32% of their mean size (0.59 eV without RPBE)", "signs": "agree"}, "in_rev-vdW-DF2": {"bonded": "Ru to 2 Ru and 2 Si; C to 1 Ru (×2)", "bonds_to_the_slab_Å": {"Ru1–Si(s)": [2.25, 2.48], "Ru1–Ru(s)": [2.73, 2.89], "C9–Ru(s)": [2.25], "C12–Ru(s)": [2.17]}, "own_bonds_Å": {"Ru1–C2": 2.21, "Ru1–C5": 2.18, "C2–C5": 1.43, "Ru1–C6": 2.16, "C5–C6": 1.44, "C5–C9": 1.5, "Ru1–C12": 1.98, "C12–O13": 1.18}, "bader_charge_e": -0.79, "bader_charges_e": {"Ru1": -0.06, "C2": -0.22, "C5": -0.04, "C6": -0.14, "C9": -0.16, "C12": 0.75, "O13": -1.1}, "work_function_eV": {"clean": 5.14, "with_it": 4.8}, "d_band_centre_of_the_bonded_atoms_when_clean_eV": -1.33, "largest_move_of_a_slab_atom_Å": 0.18, "wavenumbers_cm-1": "56 84 98 122 151 180 195 214 317 356 364 385 417 425 455 467 613 634 671 716 826 882 903 939 980 1029 1074 1296 1307 1400 1421 1435 1817 2899 2961 3015 3023 3040 3104", "poses_and_their_eV_above_it_on_the_structures_mesh": [["Ru to 2 Ru and 2 Si; C to 1 Ru (×2)", 0.0], ["Ru to 2 Ru and 2 Si; C to 1 Ru", 0.07]], "structure_Å": "Ru1 0.00 0.00 1.68; C2 1.64 -1.22 2.54; H3 1.07 -1.83 3.25; H4 2.43 -1.81 2.04; C5 1.87 0.17 2.79; C6 0.81 0.78 3.53; H7 0.32 0.22 4.33; H8 0.81 1.87 3.66; C9 3.03 0.91 2.21; H10 3.01 1.95 2.55; H11 3.97 0.45 2.57; C12 -1.70 0.92 2.11; O13 -2.43 1.26 2.97; Si(s) 0.89 1.06 -0.09; Si(s) -0.94 -1.61 0.05; Ru(s) -1.87 0.98 -0.05; Ru(s) 1.66 -1.55 -0.10; Ru(s) 3.34 0.91 -0.03"}, "run_times": ["a search for a fragment's poses with the learned potential PET-MAD (77 atoms): 493 s on 16 vCPUs (AMD EPYC).", "relaxations with a learned potential, and not DFT (77 atoms): 21 s on one shared H100.", "rev-vdW-DF2 relaxation of a slab, 3 runs (64 to 77 atoms): 22 to 86 s each on 16 vCPUs (AMD EPYC).", "rev-vdW-DF2 single point on a slab, with a search for lower electronic states, 4 runs (64 to 77 atoms): 13 to 224 s each on 16 vCPUs (AMD EPYC, Intel Xeon).", "r²SCAN+rVV10 single point on a slab, with a search for lower electronic states, 2 runs (64 to 77 atoms): 57 to 941 s each on 16 vCPUs (AMD EPYC, Intel Xeon).", "optB88-vdW single point on a slab, with a search for lower electronic states, 2 runs (64 to 77 atoms): 25 to 90 s each on 16 vCPUs (AMD EPYC, Intel Xeon).", "RPBE single point on a slab, with a search for lower electronic states, 2 runs (64 to 77 atoms): 15 to 22 s each on 16 vCPUs (AMD EPYC).", "rev-vdW-DF2 force constants of an adsorbate by finite differences in the DFT code, 3 runs (77 atoms): 234 to 535 s each on 16 vCPUs (AMD EPYC, Intel Xeon)."]}